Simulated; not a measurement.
{"material": "amorphous Sc₀.₆Ta₀.₄O₁.₉ on GaN", "family": "amorphous insulators on GaN and silicon carbide", "design": {"channel": "GaN", "host": "Sc", "guest": "Ta", "share": 0.4, "nitrogen": 0}, "what": "one cell of amorphous Sc₀.₆Ta₀.₄O₁.₉", "formula": "Sc22Ta14O68", "method": "Quenched from the melt with the learned potential PET-MAD, which also gave the vibrations, and relaxed with its cell in r²SCAN (our DFT code). The gap with vibrations is from one snapshot, so its difference from the gap at rest is noisy. A gap is at Γ. It passes over one filled level for every 20 anions, and up to as many empty ones that are spread over fewer than ten atoms. The optical permittivity is from r²SCAN in VASP.", "check_against_measurements": {"summary": "Barriers for holes were compared with 18 photoemission values from three groups, mostly of simple oxides on GaN. A change of insulator within one group's values was 0.63 eV off, against 1.03 eV for predicting no change, but among the metal oxides alone it was hardly better than predicting no change. Barriers for electrons failed the same check (1.6 eV off, no better than no change), and oxynitrides, the interface's own dipole and the other properties are unchecked.", "properties": {"barrier for holes": {"bar": "missed, with an error in a change of 0.63 eV, where 0.5 was allowed and predicting no change gives 1.03", "least_change_taken_as_resolved": "0.65 eV"}}, "failed": {"barrier for electrons": "an error in a change of 1.63 eV, against a bar of 0.50 and 1.60 for predicting no change"}}, "known_limit": "Against 12 measured cases on GaN and SiC, ten of this method's conduction edges were within about 0.8 eV, as often high as low. MgO's was about 3 eV too low, and that of an oxide of Al and Ti 1.5 eV too high. So a change in the barrier for electrons between insulators was no better than predicting none.", "caveats": ["By our own rule, a cell is partly crystallised if its cations' strongest Bragg peak is over half a perfect crystal's. Glassy ones have 0.15 to 0.4 of it, and some lie between.", "The hybrid's gaps of these glasses can miss those of real films by about 2 eV either way. Silica's is 9.9 eV against a measured 8.9 (Afanas'ev and Stesmans, 2000), and MgO's barriers on GaN are 2.3 eV for holes and 0.1 for electrons, against a measured 1.2 and 2.8 (Supardan and colleagues, 2019)."], "quench_ps": 14.1, "partly_crystallised": false, "density_g_cm3": 5.045, "optical_permittivity_zz": 3.79, "gap_ev": {"r2scan": 4.15, "hse06": 5.271, "dielectric_dependent_pbe0": 6.174, "dielectric_dependent_pbe0_with_vibrations": 5.846}, "cations": {"Sc": {"anions_around": 5.818, "median_bond_angstrom": 2.115}, "Ta": {"anions_around": 5.714, "median_bond_angstrom": 1.964}}, "largest_force_left_ev_angstrom": 0.013, "structure_from_learned_potential": {"lattice_angstrom": [[11.637, 0.0, 0.0], [0.0, 11.637, 0.0], [0.0, 0.0, 11.637]], "sites_fractional": [["Sc", 0.5136, 0.1946, 0.2878], ["Sc", 0.7214, 0.6486, 0.5028], ["O", 0.2138, 0.5993, 0.9825], ["O", 0.6552, 0.3256, 0.9523], ["O", 0.2263, 0.2162, 0.779], ["O", 0.4197, 0.4857, 0.757], ["O", 0.2487, 0.3698, 0.1664], ["Ta", 0.3175, 0.8289, 0.6188], ["O", 0.0683, 0.2004, 0.9796], ["Ta", 0.1066, 0.7194, 0.0046], ["Sc", 0.6912, 0.3198, 0.1257], ["O", 0.0469, 0.8028, 0.287], ["Ta", 0.2154, 0.5173, 0.5033], ["Ta", 0.6998, 0.3591, 0.7995], ["Sc", 0.4804, 0.6894, 0.3874], ["Sc", 0.0877, 0.4552, 0.2404], ["O", 0.3491, 0.6686, 0.6508], ["O", 0.4072, 0.5379, 0.0809], ["O", 0.2688, 0.9107, 0.3149], ["O", 0.6507, 0.3033, 0.3095], ["O", 0.9957, 0.4154, 0.0802], ["Sc", 0.5337, 0.9468, 0.8439], ["Ta", 0.454, 0.7071, 0.0474], ["O", 0.5408, 0.2222, 0.1237], ["Ta", 0.567, 0.184, 0.6324], ["O", 0.1622, 0.4104, 0.3997], ["O", 0.4309, 0.3462, 0.3402], ["Ta", 0.5871, 0.4251, 0.4078], ["O", 0.5326, 0.5319, 0.2906], ["O", 0.2875, 0.3962, 0.5973], ["O", 0.9579, 0.5457, 0.2982], ["O", 0.7568, 0.4796, 0.1218], ["O", 0.6447, 0.721, 0.3718], ["O", 0.8262, 0.2161, 0.0946], ["Sc", 0.5144, 0.2032, 0.9513], ["O", 0.5117, 0.1313, 0.4722], ["Sc", 0.6889, 0.597, 0.2346], ["Ta", 0.9792, 0.2584, 0.0943], ["O", 0.5704, 0.8225, 0.9616], ["O", 0.1329, 0.0125, 0.7736], ["O", 0.014, 0.3306, 0.7283], ["O", 0.8464, 0.4246, 0.8471], ["Ta", 0.0737, 0.8629, 0.7799], ["Sc", 0.382, 0.005, 0.4306], ["O", 0.9441, 0.807, 0.696], ["O", 0.7465, 0.8866, 0.8236], ["O", 0.0118, 0.5748, 0.8765], ["Sc", 0.3666, 0.2781, 0.4911], ["O", 0.0528, 0.2487, 0.2372], ["O", 0.4231, 0.6681, 0.8944], ["O", 0.2969, 0.9949, 0.5786], ["O", 0.1965, 0.5792, 0.2257], ["O", 0.2268, 0.4374, 0.8347], ["Sc", 0.8775, 0.5397, 0.0021], ["O", 0.1083, 0.5531, 0.6434], ["Sc", 0.5249, 0.6016, 0.6838], ["Ta", 0.9289, 0.7016, 0.2891], ["O", 0.5384, 0.339, 0.5389], ["O", 0.8849, 0.5853, 0.6575], ["O", 0.6001, 0.6752, 0.1092], ["Sc", 0.2087, 0.7382, 0.2842], ["O", 0.9097, 0.0924, 0.8404], ["O", 0.4202, 0.0717, 0.8801], ["Sc", 0.2233, 0.217, 0.241], ["O", 0.8844, 0.7169, 0.4486], ["O", 0.3903, 0.7095, 0.2325], ["O", 0.3016, 0.1595, 0.38], ["O", 0.6652, 0.7115, 0.6593], ["O", 0.4113, 0.827, 0.4824], ["Sc", 0.2828, 0.4386, 0.0087], ["Ta", 0.3342, 0.9572, 0.1758], ["Sc", 0.0588, 0.183, 0.8087], ["O", 0.7305, 0.5029, 0.3975], ["O", 0.3804, 0.3161, 0.9328], ["O", 0.3887, 0.863, 0.0583], ["O", 0.7883, 0.6673, 0.9257], ["O", 0.8009, 0.7293, 0.1944], ["O", 0.3439, 0.5674, 0.4203], ["O", 0.8078, 0.9392, 0.0486], ["O", 0.6454, 0.0816, 0.9162], ["O", 0.1519, 0.8129, 0.6262], ["O", 0.0076, 0.8399, 0.9259], ["Sc", 0.7228, 0.7845, 0.0327], ["Sc", 0.3587, 0.5072, 0.2442], ["Sc", 0.0151, 0.6964, 0.5683], ["Ta", 0.7904, 0.0126, 0.9105], ["O", 0.6474, 0.4926, 0.7434], ["O", 0.5536, 0.5683, 0.517], ["O", 0.5324, 0.278, 0.7773], ["O", 0.1825, 0.7555, 0.8376], ["O", 0.2611, 0.0911, 0.1328], ["O", 0.1841, 0.8055, 0.1118], ["Sc", 0.3091, 0.0671, 0.7455], ["Sc", 0.7967, 0.7261, 0.7638], ["O", 0.1388, 0.6589, 0.4499], ["O", 0.3927, 0.2022, 0.651], ["Sc", 0.2853, 0.6039, 0.8104], ["O", 0.9877, 0.654, 0.0922], ["Ta", 0.3486, 0.3389, 0.7694], ["Ta", 0.9858, 0.4868, 0.7466], ["O", 0.7179, 0.2483, 0.6761], ["O", 0.4598, 0.0197, 0.2573], ["O", 0.5732, 0.0394, 0.69], ["O", 0.3863, 0.8864, 0.7505]]}, "structure_after_r2scan": {"lattice_angstrom": [[11.788, -0.139, -0.06], [-0.139, 11.403, 0.051], [-0.06, 0.051, 11.292]], "sites_fractional": [["Sc", 0.5024, 0.192, 0.2848], ["Sc", 0.7295, 0.6497, 0.5178], ["O", 0.2168, 0.5626, 0.9866], ["O", 0.6422, 0.326, 0.9506], ["O", 0.2127, 0.2099, 0.7583], ["O", 0.4194, 0.4829, 0.7642], ["O", 0.2302, 0.3649, 0.1633], ["Ta", 0.2882, 0.8167, 0.6052], ["O", 0.0979, 0.2508, 0.9673], ["Ta", 0.1402, 0.6982, 0.0452], ["Sc", 0.6843, 0.3214, 0.1291], ["O", 0.0776, 0.7916, 0.2597], ["Ta", 0.2246, 0.539, 0.5058], ["Ta", 0.6845, 0.3597, 0.794], ["Sc", 0.4972, 0.7046, 0.378], ["Sc", 0.0854, 0.4787, 0.2259], ["O", 0.3255, 0.6501, 0.6406], ["O", 0.4237, 0.5716, 0.081], ["O", 0.2668, 0.9287, 0.2971], ["O", 0.6399, 0.3067, 0.3109], ["O", 0.9749, 0.3869, 0.1047], ["Sc", 0.5102, 0.9377, 0.846], ["Ta", 0.4856, 0.716, 0.0309], ["O", 0.5299, 0.2285, 0.1206], ["Ta", 0.5538, 0.1746, 0.6285], ["O", 0.1682, 0.4411, 0.39], ["O", 0.4283, 0.3607, 0.3337], ["Ta", 0.5797, 0.4334, 0.4089], ["O", 0.5347, 0.5464, 0.2841], ["O", 0.2953, 0.405, 0.5842], ["O", 0.9777, 0.5525, 0.3358], ["O", 0.756, 0.481, 0.1231], ["O", 0.6628, 0.7278, 0.3764], ["O", 0.8049, 0.2005, 0.0956], ["Sc", 0.4938, 0.2016, 0.9492], ["O", 0.5038, 0.1287, 0.4675], ["Sc", 0.6999, 0.6026, 0.2398], ["Ta", 0.969, 0.2274, 0.0733], ["O", 0.6217, 0.8078, 0.9122], ["O", 0.1111, 0.0026, 0.8025], ["O", 0.9937, 0.3098, 0.7091], ["O", 0.8347, 0.412, 0.8391], ["Ta", 0.0617, 0.8451, 0.824], ["Sc", 0.3713, 0.0017, 0.4203], ["O", 0.9346, 0.7893, 0.7336], ["O", 0.8126, 0.9211, 0.8891], ["O", 0.0128, 0.5384, 0.8706], ["Sc", 0.3585, 0.2819, 0.4777], ["O", 0.0479, 0.1603, 0.1955], ["O", 0.4411, 0.6808, 0.8696], ["O", 0.2668, 0.9834, 0.5636], ["O", 0.2073, 0.6067, 0.2027], ["O", 0.2162, 0.431, 0.8036], ["Sc", 0.8831, 0.5295, 0.0003], ["O", 0.0948, 0.5432, 0.624], ["Sc", 0.5195, 0.6135, 0.6938], ["Ta", 0.9512, 0.7067, 0.2998], ["O", 0.5271, 0.3398, 0.5384], ["O", 0.8773, 0.5728, 0.6385], ["O", 0.6248, 0.6984, 0.1096], ["Sc", 0.2431, 0.7498, 0.3066], ["O", 0.9204, 0.1322, 0.9287], ["O", 0.4019, 0.0709, 0.8648], ["Sc", 0.2173, 0.1887, 0.206], ["O", 0.8991, 0.7429, 0.4549], ["O", 0.4212, 0.7676, 0.2192], ["O", 0.3072, 0.1646, 0.3536], ["O", 0.6613, 0.7263, 0.6632], ["O", 0.3912, 0.8218, 0.4687], ["Sc", 0.214, 0.3847, 0.9784], ["Ta", 0.3613, 0.9394, 0.1564], ["Sc", 0.0552, 0.1798, 0.8079], ["O", 0.7279, 0.5052, 0.404], ["O", 0.3563, 0.3088, 0.9268], ["O", 0.444, 0.8843, 0.0182], ["O", 0.81, 0.6704, 0.9346], ["O", 0.8273, 0.724, 0.1971], ["O", 0.3394, 0.5972, 0.3906], ["O", 0.7622, 0.9632, 0.1109], ["O", 0.6251, 0.0756, 0.9251], ["O", 0.1344, 0.807, 0.6652], ["O", 0.0244, 0.8145, 0.9837], ["Sc", 0.7562, 0.7977, 0.0454], ["Sc", 0.3577, 0.5025, 0.2277], ["Sc", 0.0086, 0.6998, 0.5866], ["Ta", 0.7737, 0.0523, 0.9779], ["O", 0.6408, 0.4999, 0.7375], ["O", 0.5484, 0.5777, 0.5174], ["O", 0.5181, 0.2747, 0.7728], ["O", 0.1816, 0.7397, 0.8712], ["O", 0.3023, 0.083, 0.1041], ["O", 0.2418, 0.8142, 0.0998], ["Sc", 0.2874, 0.0564, 0.7359], ["Sc", 0.7642, 0.7678, 0.7967], ["O", 0.1661, 0.7035, 0.4731], ["O", 0.3799, 0.1942, 0.6391], ["Sc", 0.289, 0.5972, 0.8219], ["O", 0.0086, 0.612, 0.1107], ["Ta", 0.3436, 0.3357, 0.7542], ["Ta", 0.9712, 0.4695, 0.7302], ["O", 0.7027, 0.2421, 0.6726], ["O", 0.4715, 0.0113, 0.2602], ["O", 0.5615, 0.0266, 0.6895], ["O", 0.3672, 0.873, 0.7361]]}, "run_times": ["r²SCAN and HSE06 on the channel's crystal in our DFT code (4 atoms): 11 s on 16 vCPUs (Intel Xeon).", "melt, quench and vibrations of the glass with PET-MAD, 6 runs (104 atoms): 848 to 2,731 s each on 4 vCPUs (AMD EPYC, Intel Xeon).", "r²SCAN relaxation of the glass in our DFT code, 6 runs (104 atoms): 116 to 658 s each on 16 vCPUs (AMD EPYC, Intel Xeon).", "levels of the glass in our DFT code, once with HSE06 and twice with dielectric-dependent PBE0, 6 runs (104 atoms): 251 to 586 s each on 16 vCPUs (AMD EPYC, Intel Xeon).", "melt and quench of the insulator on the channel with PET-MAD, 10 runs (287 atoms): 589 to 1,990 s each on 16 vCPUs (AMD EPYC, Intel Xeon).", "r²SCAN relaxation of the stack in our DFT code, 10 runs (377 atoms): 336 to 905 s each on 16 vCPUs (AMD EPYC, Intel Xeon)."]}